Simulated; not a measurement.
{"material": "MgAu on Ge(110)", "family": "metallic compounds on silicon and germanium", "design": {"semiconductor": "Ge", "face": "(110)", "contact": "MgAu"}, "name": "MgAu on Ge(110)", "semiconductor": "Ge", "semiconductor_face": "(110)", "contact": "MgAu", "contact_structure": "relaxed from COD 1510230", "contact_space_group": "Pm-3m", "spin": "none, so any magnetic order is left out", "terminating_element": null, "segregated_element": null, "method": "Periodic cells of alternating semiconductor and contact, each with two interfaces and its own orientation of the contact, which takes the strain. The learned potential PET-MAD chose each cell's endings and arrangement. Our DFT code then relaxed all but the semiconductor's middle in r²SCAN (PAW, 480 eV). A barrier joins r²SCAN's Fermi level to the bulk's HSE06 band edges through the electrostatic potential in that middle, with spin–orbit coupling in the valence edge. It and the interface energy are means of the cell's two interfaces. The interface energy is against the bulk semiconductor and the strained contact, whose strain energy is the learned potential's, at the chemical potentials given, which are in the middle of any range that is left free, and against the pure element for any added atoms. That with no reservoir has each cell at the potentials that favour it least, of those that the two crystals allow. A relaxation has settled once its forces are under 0.12 eV/Å and the next step promises under 0.03 eV, or once they are under 0.35 eV/Å and two steps have gained under 0.03 eV.", "check_against_measurements": {"summary": "This method failed its comparison with measurements on such contacts. Against published barriers of 12 compound contacts on Si and Ge, half of them sputtered nitrides and most with one reading, it was 0.30 eV off (root mean square). The difference between two contacts was 0.36 eV off, which is worse than the 0.26 eV of predicting none, and had the right sign in only 7 of 18 pairs that differ by 0.2 eV or more. Three of the nitrides, including the worst miss, had an amorphous layer at the interface, which the calculation lacks, but it fails without them too. SiGe and interface energies are unchecked. So these values are this method's, and aren't known to be a real contact's.", "properties": {}}, "known_limit": "In the comparison with measurements, six of the seven contacts on Ge whose electron barriers were calculated under 0.35 eV measure 0.49 to 0.60 eV. So a low calculated electron barrier on Ge, or a high one for holes, is probably not a real contact's.", "notes": ["every interface is clean and at 0 K; the search lets the outer 3 to 4 Å of each crystal mix, which for a reactive metal can take up most or all of the contact, as that may be only 11 Å thick", "the search is short and can miss the lowest arrangement, and the barriers have no image lowering or band bending", "the k-mesh is shifted to leave out the zone's centre, so states at a band's very edge aren't sampled; a negative barrier means that the Fermi level lies in the band, and its size is rough", "VASP supplied the band edges' small steps from the k-mesh to the true extrema, and the spin–orbit shift"], "caution": "Some of these results are doubtful; see the notes after them.", "electron_barrier_eV": 0.71, "hole_barrier_eV": -0.05, "hse06_band_gap_eV": 0.65, "interface_energy_J_per_m2": 0.69, "interface_energy_with_no_reservoir_J_per_m2": 0.87, "values_are": "means over the cells", "cells_without_a_result": 0, "barrier_standard_error_eV": 0.1, "barrier_standard_error_is": "from the 0.14 eV by which such a contact's cells usually scatter", "chemical_potentials_against_the_elements_eV": {"Ge": 0.0, "Mg": -0.61, "Au": -0.61}, "cells": [{"contact_face": "(110)", "contact_strains_percent": [0.2, 0.2], "area_angstrom2": 45.6, "formula": "Au16Ge52Mg18", "electron_barrier_eV": 0.65, "hole_barrier_eV": 0.01, "interface_energy_J_per_m2": 0.61, "k_mesh": [6, 4, 1], "largest_force_eV_per_angstrom": 0.037, "relaxation_settled": true, "thickest_mixed_layer_angstrom": 0.0, "contact_atoms": 34, "contact_atoms_over_3.6_angstrom_from_the_semiconductors": 24, "structure_from_the_learned_potential": {"lattice_angstrom": [[0.0, 5.676, 0.0], [-8.027, 0.0, 0.0], [-1.34, 1.881, 40.01]], "species": ["Mg", "Mg", "Mg", "Au", "Au", "Au", "Au", "Au", "Mg", "Mg", "Mg", "Ge", "Ge", "Ge", "Ge", "Ge", "Ge", "Ge", "Ge", "Ge", "Ge", "Ge", "Ge", "Ge", "Ge", "Ge", "Ge", "Ge", "Ge", "Ge", "Ge", "Ge", "Ge", "Ge", "Ge", "Ge", "Ge", "Ge", "Ge", "Ge", "Ge", "Ge", "Ge", "Ge", "Ge", "Ge", "Ge", "Ge", "Ge", "Ge", "Ge", "Ge", "Ge", "Ge", "Ge", "Ge", "Ge", "Ge", "Ge", "Ge", "Ge", "Ge", "Ge", "Mg", "Mg", "Mg", "Au", "Au", "Au", "Au", "Au", "Mg", "Mg", "Mg", "Au", "Au", "Au", "Mg", "Mg", "Mg", "Au", "Au", "Au", "Mg", "Mg", "Mg"], "cartesian_positions_angstrom": [[-7.014, 0.714, -16.647], [-4.31, 2.706, -16.569], [-1.713, 4.383, -16.539], [-7.018, 3.555, -16.542], [-4.286, 5.568, -16.372], [-1.727, 1.52, -16.361], [-5.698, 1.683, -14.409], [-0.317, 5.426, -14.395], [-5.685, 4.588, -14.248], [-0.328, 2.52, -14.246], [-3.01, 0.723, -13.934], [-2.081, 2.733, -12.135], [-3.931, 4.375, -12.137], [-5.967, 2.808, -12.108], [-0.039, 4.29, -12.104], [-5.998, 1.405, -10.071], [-0.017, 5.694, -10.069], [-2.021, 1.447, -10.043], [-3.992, 5.654, -10.041], [-6.021, 2.827, -8.047], [0.004, 4.268, -8.045], [-2.003, 2.842, -8.024], [-4.015, 4.255, -8.023], [-6.02, 1.419, -6.02], [-2.007, 1.419, -6.02], [-4.013, 0.0, -6.02], [0.0, 0.0, -6.02], [-4.013, 4.257, -4.013], [0.0, 4.257, -4.013], [-2.007, 2.838, -4.013], [-6.02, 2.838, -4.013], [-2.007, 1.419, -2.007], [-6.02, 1.419, -2.007], [0.0, 0.0, -2.007], [-4.013, 0.0, -2.007], [0.0, 4.257, 0.0], [-4.013, 4.257, 0.0], [-6.02, 2.838, 0.0], [-2.007, 2.838, 0.0], [-6.02, 1.419, 2.007], [-2.007, 1.419, 2.007], [-4.013, 0.0, 2.007], [0.0, 0.0, 2.007], [-4.013, 4.257, 4.013], [0.0, 4.257, 4.013], [-2.007, 2.838, 4.013], [-6.02, 2.838, 4.013], [-2.007, 1.419, 6.02], [-6.02, 1.419, 6.02], [0.0, 0.0, 6.02], [-4.013, 0.0, 6.02], [-4.02, 4.254, 8.022], [-2.007, 2.841, 8.023], [-0.001, 4.267, 8.044], [-6.026, 2.826, 8.046], [-4.002, 5.65, 10.04], [-2.029, 1.441, 10.038], [-0.025, 5.69, 10.067], [-6.006, 1.4, 10.067], [-0.054, 4.284, 12.099], [-5.981, 2.805, 12.1], [-3.941, 4.362, 12.129], [-2.089, 2.724, 12.129], [-3.015, 0.712, 13.929], [-5.697, 4.579, 14.244], [-0.342, 2.512, 14.244], [-0.328, 5.415, 14.396], [-5.708, 1.673, 14.393], [-4.296, 5.576, 16.358], [-1.733, 1.523, 16.366], [-7.032, 3.532, 16.538], [-4.308, 2.714, 16.535], [-1.711, 4.388, 16.563], [-7.037, 0.7, 16.641], [-5.658, 1.738, 18.861], [-3.018, 3.519, 18.926], [-0.365, 5.374, 18.92], [-5.663, 4.561, 18.779], [-3.01, 0.694, 18.783], [-0.366, 2.54, 18.82], [-4.344, 5.455, 21.076], [-1.706, 1.56, 21.144], [-6.999, 3.596, 21.082], [-4.352, 2.607, 21.224], [-1.7, 4.415, 21.227], [-6.998, 0.756, 21.186]]}, "structure_relaxed_in_r2scan": {"lattice_angstrom": [[0.0, 5.676, 0.0], [-8.027, 0.0, 0.0], [-1.301, 1.816, 40.016]], "species": ["Mg", "Mg", "Mg", "Au", "Au", "Au", "Au", "Au", "Mg", "Mg", "Mg", "Ge", "Ge", "Ge", "Ge", "Ge", "Ge", "Ge", "Ge", "Ge", "Ge", "Ge", "Ge", "Ge", "Ge", "Ge", "Ge", "Ge", "Ge", "Ge", "Ge", "Ge", "Ge", "Ge", "Ge", "Ge", "Ge", "Ge", "Ge", "Ge", "Ge", "Ge", "Ge", "Ge", "Ge", "Ge", "Ge", "Ge", "Ge", "Ge", "Ge", "Ge", "Ge", "Ge", "Ge", "Ge", "Ge", "Ge", "Ge", "Ge", "Ge", "Ge", "Ge", "Mg", "Mg", "Mg", "Au", "Au", "Au", "Au", "Au", "Mg", "Mg", "Mg", "Au", "Au", "Au", "Mg", "Mg", "Mg", "Au", "Au", "Au", "Mg", "Mg", "Mg"], "cartesian_positions_angstrom": [[-7.014, 0.736, -16.644], [-4.332, 2.688, -16.552], [-1.706, 4.403, -16.518], [-7.02, 3.574, -16.568], [-4.298, 5.553, -16.38], [-1.716, 1.522, -16.389], [-5.703, 1.644, -14.374], [-0.298, 5.465, -14.358], [-5.676, 4.568, -14.231], [-0.328, 2.535, -14.24], [-3.006, 0.716, -13.909], [-2.084, 2.711, -12.119], [-3.917, 4.378, -12.126], [-5.95, 2.817, -12.084], [-0.056, 4.26, -12.082], [-5.997, 1.4, -10.06], [-0.014, 5.692, -10.062], [-2.02, 1.438, -10.031], [-3.994, 5.647, -10.033], [-6.025, 2.83, -8.041], [0.007, 4.263, -8.043], [-2.0, 2.843, -8.021], [-4.017, 4.249, -8.021], [-6.02, 1.419, -6.02], [-2.007, 1.419, -6.02], [-4.013, 0.0, -6.02], [0.0, 0.0, -6.02], [-4.013, 4.257, -4.013], [0.0, 4.257, -4.013], [-2.007, 2.838, -4.013], [-6.02, 2.838, -4.013], [-2.007, 1.419, -2.007], [-6.02, 1.419, -2.007], [0.0, 0.0, -2.007], [-4.013, 0.0, -2.007], [0.0, 4.257, 0.0], [-4.013, 4.257, 0.0], [-6.02, 2.838, 0.0], [-2.007, 2.838, 0.0], [-6.02, 1.419, 2.007], [-2.007, 1.419, 2.007], [-4.013, 0.0, 2.007], [0.0, 0.0, 2.007], [-4.013, 4.257, 4.013], [0.0, 4.257, 4.013], [-2.007, 2.838, 4.013], [-6.02, 2.838, 4.013], [-2.007, 1.419, 6.02], [-6.02, 1.419, 6.02], [0.0, 0.0, 6.02], [-4.013, 0.0, 6.02], [-4.022, 4.252, 8.02], [-2.005, 2.847, 8.02], [0.003, 4.265, 8.04], [-6.029, 2.833, 8.042], [-4.003, 5.659, 10.029], [-2.029, 1.449, 10.031], [-0.026, 5.696, 10.058], [-6.008, 1.404, 10.061], [-0.073, 4.28, 12.081], [-5.967, 2.838, 12.079], [-3.938, 4.387, 12.117], [-2.106, 2.72, 12.122], [-3.02, 0.711, 13.905], [-5.699, 4.565, 14.236], [-0.349, 2.533, 14.228], [-0.323, 5.457, 14.369], [-5.728, 1.636, 14.355], [-4.314, 5.579, 16.385], [-1.732, 1.548, 16.374], [-7.033, 3.532, 16.565], [-4.324, 2.701, 16.516], [-1.698, 4.417, 16.544], [-7.045, 0.696, 16.641], [-5.659, 1.736, 18.824], [-2.992, 3.492, 18.827], [-0.367, 5.367, 18.882], [-5.653, 4.555, 18.838], [-3.012, 0.678, 18.837], [-0.358, 2.53, 18.867], [-4.361, 5.475, 21.183], [-1.694, 1.54, 21.188], [-6.99, 3.584, 21.128], [-4.338, 2.606, 21.173], [-1.7, 4.395, 21.176], [-6.995, 0.743, 21.142]]}}, {"contact_face": "(100)", "contact_strains_percent": [6.2, 0.2], "area_angstrom2": 68.3, "formula": "Au22Ge78Mg24", "electron_barrier_eV": 0.77, "hole_barrier_eV": -0.11, "interface_energy_J_per_m2": 0.77, "k_mesh": [4, 4, 1], "largest_force_eV_per_angstrom": 0.039, "relaxation_settled": true, "thickest_mixed_layer_angstrom": 0.0, "contact_atoms": 46, "contact_atoms_over_3.6_angstrom_from_the_semiconductors": 30, "structure_from_the_learned_potential": {"lattice_angstrom": [[4.013, 5.676, 0.0], [-8.027, 5.676, 0.0], [-0.451, -0.849, 38.958]], "species": ["Au", "Au", "Au", "Au", "Au", "Au", "Mg", "Mg", "Mg", "Mg", "Mg", "Mg", "Au", "Au", "Ge", "Ge", "Ge", "Ge", "Ge", "Ge", "Ge", "Ge", "Ge", "Ge", "Ge", "Ge", "Ge", "Ge", "Ge", "Ge", "Ge", "Ge", "Ge", "Ge", "Ge", "Ge", "Ge", "Ge", "Ge", "Ge", "Ge", "Ge", "Ge", "Ge", "Ge", "Ge", "Ge", "Ge", "Ge", "Ge", "Ge", "Ge", "Ge", "Ge", "Ge", "Ge", "Ge", "Ge", "Ge", "Ge", "Ge", "Ge", "Ge", "Ge", "Ge", "Ge", "Ge", "Ge", "Ge", "Ge", "Ge", "Ge", "Ge", "Ge", "Ge", "Ge", "Ge", "Ge", "Ge", "Ge", "Ge", "Ge", "Ge", "Ge", "Ge", "Ge", "Ge", "Ge", "Ge", "Ge", "Ge", "Ge", "Au", "Au", "Mg", "Mg", "Mg", "Mg", "Mg", "Mg", "Au", "Au", "Au", "Au", "Au", "Au", "Mg", "Mg", "Mg", "Mg", "Mg", "Mg", "Au", "Au", "Au", "Au", "Au", "Au", "Mg", "Mg", "Mg", "Mg", "Mg", "Mg"], "cartesian_positions_angstrom": [[-5.416, 5.854, -16.379], [-0.728, 6.841, -16.353], [-3.391, 8.694, -16.347], [-2.782, 3.992, -16.345], [-0.12, 2.037, -16.342], [1.984, 4.996, -16.343], [-5.767, 8.328, -14.914], [-0.41, 4.368, -14.895], [-3.758, 11.078, -14.761], [1.623, 7.308, -14.736], [-1.086, 9.191, -14.693], [-3.08, 6.34, -14.687], [-0.716, 6.579, -13.393], [-5.437, 6.15, -13.402], [-2.088, 2.821, -12.283], [-3.923, 9.952, -12.269], [-5.974, 8.476, -12.151], [-0.045, 4.303, -12.141], [-4.052, 4.371, -12.034], [-1.955, 8.416, -12.005], [-2.009, 1.45, -10.171], [-4.017, 11.327, -10.164], [-6.038, 7.123, -10.06], [0.02, 5.647, -10.048], [-4.025, 5.702, -9.983], [-1.991, 7.067, -9.971], [-1.998, 2.801, -8.076], [-4.024, 9.969, -8.074], [2.007, 2.842, -8.03], [0.002, 4.247, -8.025], [-4.003, 4.243, -8.015], [-2.017, 8.532, -8.01], [-2.007, 7.095, -6.02], [-6.02, 7.095, -6.02], [2.007, 7.095, -6.02], [-4.013, 5.676, -6.02], [-8.027, 5.676, -6.02], [0.0, 5.676, -6.02], [-4.013, 4.257, -4.013], [-4.013, 9.932, -4.013], [0.0, 4.257, -4.013], [-2.007, 8.514, -4.013], [-6.02, 8.514, -4.013], [-2.007, 2.838, -4.013], [-2.007, 7.095, -2.007], [-6.02, 7.095, -2.007], [2.007, 7.095, -2.007], [-4.013, 5.676, -2.007], [-8.027, 5.676, -2.007], [0.0, 5.676, -2.007], [-4.013, 4.257, 0.0], [-4.013, 9.932, 0.0], [0.0, 4.257, 0.0], [-2.007, 8.514, 0.0], [-6.02, 8.514, 0.0], [-2.007, 2.838, 0.0], [-2.007, 7.095, 2.007], [-6.02, 7.095, 2.007], [2.007, 7.095, 2.007], [-4.013, 5.676, 2.007], [-8.027, 5.676, 2.007], [0.0, 5.676, 2.007], [-4.013, 4.257, 4.013], [-4.013, 9.932, 4.013], [0.0, 4.257, 4.013], [-2.007, 8.514, 4.013], [-6.02, 8.514, 4.013], [-2.007, 2.838, 4.013], [-2.007, 7.095, 6.02], [-6.02, 7.095, 6.02], [2.007, 7.095, 6.02], [-4.013, 5.676, 6.02], [-8.027, 5.676, 6.02], [0.0, 5.676, 6.02], [0.009, 4.236, 8.006], [-4.013, 9.927, 8.027], [-2.017, 2.848, 8.018], [-2.008, 8.522, 8.027], [-4.021, 4.292, 8.077], [-6.009, 8.477, 8.073], [-0.014, 5.703, 9.963], [2.021, 7.066, 9.99], [-2.026, 7.121, 10.051], [-3.994, 11.321, 10.055], [-6.019, 7.119, 10.163], [-4.012, 5.646, 10.172], [-0.057, 4.346, 11.99], [-1.966, 2.711, 12.05], [-4.053, 9.97, 12.147], [-1.956, 8.466, 12.141], [1.916, 2.823, 12.266], [-3.93, 4.272, 12.284], [-0.503, 0.962, 13.409], [-1.218, 6.21, 13.393], [1.152, 6.462, 14.686], [-0.849, 3.599, 14.698], [-3.56, 5.484, 14.724], [-6.209, 7.388, 14.767], [-1.525, 8.429, 14.89], [-4.192, 10.143, 14.92], [-3.922, 7.795, 16.34], [-5.82, 5.08, 16.348], [1.46, 4.099, 16.348], [-3.168, 3.127, 16.348], [-1.199, 5.955, 16.346], [-0.533, 1.266, 16.385], [-6.228, 7.408, 17.928], [-3.512, 5.485, 17.922], [-0.855, 3.617, 17.914], [-4.184, 10.217, 17.929], [-1.54, 8.341, 17.921], [1.132, 6.446, 17.896], [1.49, 4.099, 19.486], [-3.876, 7.843, 19.473], [-1.19, 5.974, 19.481], [-0.546, 1.235, 19.466], [-5.849, 5.034, 19.492], [-3.201, 3.134, 19.478], [-6.227, 7.403, 21.031], [-3.519, 5.497, 21.063], [-0.85, 3.601, 21.035], [-4.183, 10.213, 21.031], [-1.532, 8.332, 21.045], [1.134, 6.464, 21.036]]}, "structure_relaxed_in_r2scan": {"lattice_angstrom": [[4.013, 5.676, 0.0], [-8.027, 5.676, 0.0], [-0.464, -0.86, 38.834]], "species": ["Au", "Au", "Au", "Au", "Au", "Au", "Mg", "Mg", "Mg", "Mg", "Mg", "Mg", "Au", "Au", "Ge", "Ge", "Ge", "Ge", "Ge", "Ge", "Ge", "Ge", "Ge", "Ge", "Ge", "Ge", "Ge", "Ge", "Ge", "Ge", "Ge", "Ge", "Ge", "Ge", "Ge", "Ge", "Ge", "Ge", "Ge", "Ge", "Ge", "Ge", "Ge", "Ge", "Ge", "Ge", "Ge", "Ge", "Ge", "Ge", "Ge", "Ge", "Ge", "Ge", "Ge", "Ge", "Ge", "Ge", "Ge", "Ge", "Ge", "Ge", "Ge", "Ge", "Ge", "Ge", "Ge", "Ge", "Ge", "Ge", "Ge", "Ge", "Ge", "Ge", "Ge", "Ge", "Ge", "Ge", "Ge", "Ge", "Ge", "Ge", "Ge", "Ge", "Ge", "Ge", "Ge", "Ge", "Ge", "Ge", "Ge", "Ge", "Au", "Au", "Mg", "Mg", "Mg", "Mg", "Mg", "Mg", "Au", "Au", "Au", "Au", "Au", "Au", "Mg", "Mg", "Mg", "Mg", "Mg", "Mg", "Au", "Au", "Au", "Au", "Au", "Au", "Mg", "Mg", "Mg", "Mg", "Mg", "Mg"], "cartesian_positions_angstrom": [[-5.44, 5.878, -16.373], [-0.691, 6.844, -16.346], [-3.398, 8.703, -16.34], [-2.768, 4.009, -16.325], [-0.082, 2.053, -16.351], [1.955, 4.99, -16.342], [-5.747, 8.345, -14.861], [-0.412, 4.37, -14.851], [-3.765, 11.081, -14.743], [1.637, 7.305, -14.721], [-1.076, 9.204, -14.677], [-3.075, 6.35, -14.675], [-0.745, 6.6, -13.349], [-5.406, 6.124, -13.379], [-2.1, 2.818, -12.271], [-3.934, 9.944, -12.262], [-5.984, 8.463, -12.115], [-0.05, 4.285, -12.112], [-4.066, 4.353, -11.99], [-1.96, 8.44, -11.963], [-2.013, 1.44, -10.148], [-4.015, 11.327, -10.142], [-6.054, 7.121, -10.021], [0.028, 5.644, -10.027], [-4.036, 5.712, -9.961], [-1.992, 7.05, -9.955], [-2.002, 2.806, -8.07], [-4.022, 9.961, -8.067], [2.004, 2.851, -8.014], [-0.001, 4.241, -8.015], [-4.006, 4.242, -8.009], [-2.016, 8.529, -8.007], [-2.007, 7.095, -6.02], [-6.02, 7.095, -6.02], [2.007, 7.095, -6.02], [-4.013, 5.676, -6.02], [-8.027, 5.676, -6.02], [0.0, 5.676, -6.02], [-4.013, 4.257, -4.013], [-4.013, 9.932, -4.013], [0.0, 4.257, -4.013], [-2.007, 8.514, -4.013], [-6.02, 8.514, -4.013], [-2.007, 2.838, -4.013], [-2.007, 7.095, -2.007], [-6.02, 7.095, -2.007], [2.007, 7.095, -2.007], [-4.013, 5.676, -2.007], [-8.027, 5.676, -2.007], [0.0, 5.676, -2.007], [-4.013, 4.257, 0.0], [-4.013, 9.932, 0.0], [0.0, 4.257, 0.0], [-2.007, 8.514, 0.0], [-6.02, 8.514, 0.0], [-2.007, 2.838, 0.0], [-2.007, 7.095, 2.007], [-6.02, 7.095, 2.007], [2.007, 7.095, 2.007], [-4.013, 5.676, 2.007], [-8.027, 5.676, 2.007], [0.0, 5.676, 2.007], [-4.013, 4.257, 4.013], [-4.013, 9.932, 4.013], [0.0, 4.257, 4.013], [-2.007, 8.514, 4.013], [-6.02, 8.514, 4.013], [-2.007, 2.838, 4.013], [-2.007, 7.095, 6.02], [-6.02, 7.095, 6.02], [2.007, 7.095, 6.02], [-4.013, 5.676, 6.02], [-8.027, 5.676, 6.02], [0.0, 5.676, 6.02], [0.01, 4.241, 8.009], [-4.008, 9.921, 8.019], [-2.011, 2.849, 8.015], [-2.004, 8.529, 8.02], [-4.015, 4.29, 8.075], [-6.008, 8.484, 8.07], [-0.009, 5.719, 9.959], [2.036, 7.058, 9.974], [-2.028, 7.128, 10.037], [-3.973, 11.323, 10.031], [-6.013, 7.12, 10.148], [-4.001, 5.654, 10.157], [-0.039, 4.324, 11.966], [-1.945, 2.732, 12.013], [-4.039, 9.988, 12.136], [-1.945, 8.489, 12.125], [1.935, 2.827, 12.271], [-3.909, 4.281, 12.287], [-0.55, 0.997, 13.408], [-1.202, 6.188, 13.358], [1.135, 6.45, 14.7], [-0.854, 3.59, 14.702], [-3.576, 5.486, 14.736], [-6.202, 7.39, 14.77], [-1.522, 8.424, 14.869], [-4.212, 10.134, 14.89], [-3.895, 7.807, 16.363], [-5.86, 5.063, 16.384], [1.464, 4.098, 16.371], [-3.183, 3.119, 16.352], [-1.236, 5.95, 16.368], [-0.506, 1.246, 16.406], [-6.215, 7.411, 17.901], [-3.533, 5.482, 17.899], [-0.863, 3.604, 17.886], [-4.189, 10.202, 17.907], [-1.542, 8.344, 17.902], [1.128, 6.447, 17.867], [1.481, 4.098, 19.439], [-3.88, 7.846, 19.431], [-1.192, 5.968, 19.438], [-0.545, 1.222, 19.419], [-5.856, 5.04, 19.451], [-3.21, 3.134, 19.435], [-6.232, 7.412, 20.965], [-3.522, 5.496, 21.003], [-0.857, 3.588, 20.965], [-4.206, 10.203, 20.97], [-1.536, 8.334, 20.985], [1.144, 6.464, 20.97]]}}], "notes_on_the_results": {"notes": ["at hole barriers under 0.02 eV the Fermi level is inside r²SCAN's own valence band, whose holes may hold the barrier up", "the search could add or remove atoms at the chemical potentials given, as if from a reservoir, and the interface energy includes what that gained; had the two crystals been their only source, with pure elements left over, the same cells would give 0.87 J/m², or less if those elements reacted in turn"]}, "run_times": ["structure search with the learned potential PET-MAD, 2 runs (86 to 124 atoms): 428 to 686 s each on 16 vCPUs (AMD EPYC).", "r²SCAN relaxation in our DFT code, 2 runs (86 to 124 atoms): 131 to 215 s each on 16 vCPUs (AMD EPYC, Intel Xeon).", "r²SCAN single point in our DFT code (86 atoms): 1,268 s on 16 vCPUs (Intel Xeon).", "r²SCAN single point in our DFT code (124 atoms): 337 s on 16 vCPUs (Intel Xeon)."]}